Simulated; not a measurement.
{"formula": "Pd3CrTe8", "space_group": "C2/m", "property": "one free layer's structure and bands, and the energy to peel it off the crystal", "method": {"name": "r²SCAN+rVV10", "program": "dft", "known_error": "Layers with moments or a Hubbard U are all but untested against measurement, and in our tests of r²SCAN+rVV10 on others its exfoliation energies lay within the wide scatter of measurements for three crystals and 35% under the one measurement for a fourth, and of gapless layers only graphene has been compared, whose work function it put 0.3 eV too low."}, "notes": ["Energies are for each Å² that the layer has in the crystal.", "The layer's values leave out spin–orbit coupling.", "The free layer keeps the order of spins that it has within the crystal, and no other was tried.", "r²SCAN can give a metal moments that the real one lacks, so the layer's may be false, and so may the bands that it has with them.", "The shortest contact between the crystal's layers is Te–Te.", "The layer was relaxed with about 14 Å of vacuum between its images, keeping its symmetry, and wasn't tested for distortions or unstable vibrations. Its cell is converged to about 0.3% by its stress, with any steps made between relaxations in fixed cells.", "The space group and the ground state are the bulk crystal's, as are the sizes of the errors in the later notes, though their warnings about the method hold for the layer too.", "The remaining notes are on the crystal's structure and ground state.", "r²SCAN+rVV10 can give a metal moments that are too large, or that the real one lacks, and can choose the wrong order."], "caution": "Some of these results are doubtful; see the notes after them.", "structure": {"free_layer": {"layer_group_in_its_standard_setting": "p-3m1", "cell": {"a": 7.716, "b": 13.353, "gamma": 90.0}, "columns": ["element", "x", "y", "height_Å", "moment_within_its_sphere_μB"], "atoms": [["Pd", 0.0, 0.5, 0.0, 0.01], ["Pd", 0.25, 0.25, 0.0, 0.0], ["Pd", 0.25, 0.75, 0.0, 0.0], ["Pd", 0.5, 0.0, 0.0, -0.01], ["Pd", 0.75, 0.25, 0.0, 0.0], ["Pd", 0.75, 0.75, 0.0, 0.0], ["Cr", 0.0, 0.0, 0.0, -2.96], ["Cr", 0.5, 0.5, 0.0, 2.96], ["Te", 0.2494, 0.5835, -1.522, -0.06], ["Te", 0.2506, 0.0835, -1.522, 0.06], ["Te", 0.7494, 0.0835, -1.522, 0.06], ["Te", 0.7506, 0.5835, -1.522, -0.06], ["Te", 0.0, 0.8328, -1.521, 0.07], ["Te", 0.5, 0.3328, -1.521, -0.07], ["Te", 0.0, 0.3332, -1.454, 0.01], ["Te", 0.5, 0.8332, -1.454, -0.01], ["Te", 0.0, 0.6668, 1.454, 0.01], ["Te", 0.5, 0.1668, 1.454, -0.01], ["Te", 0.0, 0.1672, 1.521, 0.07], ["Te", 0.5, 0.6672, 1.521, -0.07], ["Te", 0.2494, 0.4165, 1.522, -0.06], ["Te", 0.2506, 0.9165, 1.522, 0.06], ["Te", 0.7494, 0.9165, 1.522, 0.06], ["Te", 0.7506, 0.4165, 1.522, -0.06]], "relaxed_in": "r²SCAN+rVV10"}, "bulk_crystal": {"cell": {"a": 10.67, "b": 8.068, "c": 8.751, "beta": 127.24}, "sites": [["Pd", "2a", 0, 0, 0], ["Pd", "4f", 0.25, 0.25, 0.5], ["Cr", "2b", 0, 0.5, 0], ["Te", "4i", 0.0398, 0, 0.336], ["Te", "4i", 0.4583, 0, 0.6647], ["Te", "8j", 0.2142, 0.2503, 0.1621]], "relaxed_in": "r²SCAN+rVV10", "starting_structure": "a calculated one from the Alexandria database"}}, "values": {"exfoliation_energy_meV_per_Å2": 33.5, "exfoliation_energy_meV_per_atom": 157, "exfoliation_energy_without_relaxing_the_layer_meV_per_Å2": 40.9, "layer_band_gap_eV": 0.0, "layer_states_at_fermi_level_per_eV_per_atom": 0.17, "layer_work_function_eV": 5.01, "layer_magnetic_order": "antiferromagnetic", "layer_thickness_between_outermost_nuclei_Å": 3.04, "layer_strain_when_freed_percent": {"least": -4.4, "greatest": -4.2}, "layer_spacing_in_the_crystal_Å": 5.34, "shortest_contact_between_layers_Å": 3.35}, "ground_state": {"method": "r²SCAN+rVV10", "program": "dft", "energy_above_hull_meV_per_atom": 12, "magnetic_order": "antiferromagnetic"}, "notes_on_the_results": {"notes": ["The cell given is the layer's magnetic one, with 2 times the area of its chemical cell.", "The layer's energy falls unusually far as it relaxes. That may mean that its electrons have settled in another state than the crystal's, and then its values are false."]}, "run_times": {"this_property": ["r²SCAN+rVV10 single point, 14 runs (24 atoms, spin-polarised): from 50 s (28 k-points, cell with vacuum) to 4.3 min (364 k-points) on 16 vCPUs, summing to 28 min.", "r²SCAN+rVV10 relaxation in a fixed cell, 8 runs (24 atoms, 28 k-points, spin-polarised, cell with vacuum): from 57 s (4 steps) to 2.0 min (5 steps) on 16 vCPUs, summing to 12 min.", "r²SCAN+rVV10 single point with band energies (24 atoms, 35 k-points, bands at 72 k-points, spin-polarised, cell with vacuum): 5.3 min on 16 vCPUs (Intel Xeon).", "Together these used 12 vCPU-hours."]}}